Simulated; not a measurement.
{"material": "amorphous Si₄₇B₃₄P₁₉ oxide", "nominal_atomic_percent": {"B": 11.62, "O": 65.81, "P": 6.5, "Si": 16.07}, "how_its_cells_were_made": "The learned potential PET-MAD-S 1.6 cooled 6 melts of about 100 atoms (starting temperature 4000 to 4500 K) at 110 to 120 K/ps, with its pressure corrected to DFT's, to 45% of their starting temperature, and then to 300 K in a few ps. VASP, in r²SCAN+rVV10 without spin, then relaxed each glass's atoms and volume at 0 K. Springs kept the hot anions from pairing. So fast a quench leaves more disorder than a real glass has, and the composition may really crystallise or unmix.", "cell": "Number 4 of 6. One cell's values scatter about the glass's.", "atoms_in_the_cell": {"B": 11, "O": 66, "P": 7, "Si": 16}, "structure": {"method": "A learned potential's quench, last relaxed in r²SCAN+rVV10 by our DFT code.", "cubic_cell_side_angstrom": 11.203, "positions_angstrom": {"B": [[4.94, 0.01, 6.51], [8.96, 7.15, 5.34], [6.99, 5.74, 2.97], [2.2, 3.0, 8.92], [6.2, 2.99, 1.14], [2.61, 1.67, 11.08], [8.2, 6.52, 7.68], [0.22, 10.89, 2.64], [3.32, 10.47, 0.04], [8.35, 7.8, 3.02], [4.81, 4.79, 1.89]], "O": [[2.43, 7.67, 2.45], [5.79, 5.6, 2.32], [2.56, 1.96, 1.21], [6.83, 3.65, 0.11], [0.96, 0.78, 2.91], [0.71, 9.63, 2.74], [9.78, 2.79, 7.37], [5.22, 7.36, 9.74], [3.55, 5.73, 6.93], [5.59, 3.23, 4.34], [4.14, 9.63, 10.53], [8.52, 7.97, 4.34], [9.19, 8.57, 10.09], [1.23, 5.36, 4.83], [6.69, 9.01, 11.14], [7.77, 3.93, 6.09], [7.66, 10.93, 2.56], [3.11, 3.63, 5.48], [0.61, 2.93, 5.73], [1.88, 9.68, 7.23], [2.43, 2.68, 10.21], [7.77, 6.76, 2.41], [9.33, 6.52, 8.43], [8.82, 2.06, 10.54], [4.74, 1.22, 5.94], [2.73, 10.05, 1.21], [6.35, 1.7, 9.63], [10.48, 3.94, 10.95], [5.34, 11.01, 1.4], [5.43, 3.91, 6.72], [0.02, 5.02, 7.13], [8.66, 10.48, 0.29], [3.56, 5.32, 1.66], [4.54, 10.06, 5.88], [0.07, 6.92, 10.17], [2.99, 0.43, 10.64], [3.47, 1.55, 3.63], [7.09, 8.66, 8.68], [4.62, 7.66, 1.02], [8.12, 6.92, 6.4], [7.79, 10.86, 9.21], [2.3, 7.0, 11.19], [5.25, 7.72, 7.28], [5.9, 0.77, 3.71], [10.98, 8.58, 8.18], [10.21, 6.66, 5.28], [2.03, 7.77, 8.88], [6.82, 1.84, 1.62], [3.77, 7.82, 5.23], [1.17, 7.34, 6.56], [11.14, 1.37, 11.18], [8.89, 8.8, 2.16], [3.13, 9.77, 3.86], [5.62, 5.91, 5.31], [7.38, 5.0, 4.0], [1.6, 3.27, 3.3], [5.57, 8.97, 3.81], [6.97, 6.23, 8.33], [5.53, 11.09, 7.74], [5.04, 3.46, 1.63], [1.86, 5.26, 9.39], [10.07, 11.05, 2.29], [3.27, 3.33, 8.12], [7.54, 1.51, 7.31], [0.93, 2.84, 8.41], [7.81, 3.71, 8.77]], "P": [[8.84, 10.27, 1.77], [6.29, 0.5, 2.26], [6.13, 7.52, 8.51], [1.58, 6.59, 9.88], [10.27, 2.5, 10.89], [1.26, 8.45, 7.65], [4.37, 9.16, 4.62]], "Si": [[7.42, 2.84, 10.06], [2.16, 1.87, 2.73], [4.83, 1.82, 4.44], [5.17, 8.5, 10.99], [6.77, 0.65, 8.45], [8.18, 3.0, 7.32], [1.65, 3.79, 4.81], [0.34, 6.08, 5.96], [4.55, 6.72, 6.15], [6.36, 4.38, 5.3], [3.25, 6.86, 1.31], [7.88, 9.55, 10.15], [10.14, 7.64, 9.24], [0.05, 3.38, 7.18], [2.29, 9.28, 2.54], [3.86, 4.11, 6.86]]}}, "density": {"method": "The volume that VASP's r²SCAN+rVV10 gave after the learned potential's quench.", "known_error": "It was 4% from the measured density (root mean square) in 45 oxide glasses and dense films.", "g_per_cm3": 2.17}, "thermal_conductivity": {"method": "Calculated by the harmonic theory of Allen and Feldman, in r²SCAN+rVV10 without spin, by our plane-wave PAW DFT code. That relaxed the cell's atoms again at its volume, to 0.003 eV/Å, and found its force constants by perturbation theory, at 500 eV and Γ. They were interpolated to 4×4×4 wavevectors, with the long-ranged forces of the Born charges. A mode's diffusivity sums its couplings to the others by the heat flux, and we gave that sum's delta function a Gaussian's standard deviation of 1.7 meV, which is four spacings of the lower half of the modes. The modes have Bose–Einstein statistics, and the structure is frozen at every temperature. Anharmonicity, the long free paths of sound waves, any electrons' heat and a film's interfaces are left out.", "known_error": "It usually reads low, and it failed its check on films. For about 55 bulk oxide glasses at room temperature, it gave a median 0.8 of the measured value, and 0.65 to 1.1 for eight in ten. About a quarter of those were measured as diffusivities, which we multiplied by our own heat capacities. For 19 oxide and nitride films the median was 0.8 too, but that range was 0.5 to 1.6, and it predicted the changes between one laboratory's films no better than assuming none. In–Zn and In–Ga–Zn oxides read 0.45 to 0.75, and no oxide of Hf or Zr could be checked. Other temperatures are nearly unchecked, and the cold values can be much lower still, as Si₃N₄'s was at 100 K.", "at_300_k_w_per_m_k": 0.714, "along_x_y_and_z_at_300_k_w_per_m_k": [0.774, 0.653, 0.716], "by_temperature_w_per_m_k": {"100 K": 0.355, "150 K": 0.486, "200 K": 0.582, "250 K": 0.656, "300 K": 0.714, "400 K": 0.8, "500 K": 0.858, "600 K": 0.898}}, "dielectric_response": {"method": "Perturbation theory in r²SCAN+rVV10 by our DFT code, on a shifted 2×2×2 mesh, with the ions' part from the harmonic modes at Γ. One soft mode can dominate that part in a cell.", "known_error": "These weren't themselves checked against measurements. In 356 oxide cells both constants were a median 2% above those of a method in VASP, whose static constant erred by about 25% against measured oxides. That one was 1.6 to 1.8 times too high for five of nine films with much La or Zr, and only 0.4 to 0.6 of the four highest measured constants, those of Nb₂O₅, SrTa₂O₆, LaLuO₃ and a bismuth borate.", "electronic_dielectric_constant": 2.18, "static_dielectric_constant": 3.95, "mean_born_charges_e": {"B": 2.4, "O": -1.55, "P": 3.33, "Si": 3.27}}, "run_times": ["r²SCAN+rVV10 relaxation, perturbation theory with a field and Allen–Feldman sums in our DFT code (100 atoms): 406 s on 16 vCPUs (AMD EPYC)."]}